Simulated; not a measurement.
{"formula": "Sr2Zn3In5", "space_group": "Ibam", "property": "electric field gradients and quadrupole couplings", "method": {"name": "r²SCAN", "program": "dft", "known_error": "In our tests on 74 crystals, 83 quadrupole couplings of various elements lay typically 10% from the measured ones, and within 25% four times in five, though small ones can be far off."}, "notes": ["The gradients are for atoms at rest. Vzz is the tensor's principal value of largest size. A coupling is the size of eQVzz/h, for the isotope's tabulated quadrupole moment Q (Stone, IAEA, INDC(NDS)-0833, 2021). A site's number counts its element's sites in the structure's order.", "Spin–orbit coupling is left out, which can move the gradients at and beside In. In our tests it moved some heavy elements' by next to nothing, and Bi's in Bi₂Se₃ by over half."], "caution": "Some of these results are doubtful; see the notes after them.", "values": {"sites": {"Sr": {"Vzz_1e21_V_per_m2": 2.2, "asymmetry": 0.1, "isotope": "87Sr", "quadrupole_coupling_size_MHz": 16.2, "highest_NQR_line_MHz": 2.7}, "Zn1": {"Vzz_1e21_V_per_m2": -2.94, "asymmetry": 0.36, "isotope": "67Zn", "quadrupole_coupling_size_MHz": 8.66, "highest_NQR_line_MHz": 2.54}, "Zn2": {"Vzz_1e21_V_per_m2": -1.92, "asymmetry": 0.11, "isotope": "67Zn", "quadrupole_coupling_size_MHz": 5.67, "highest_NQR_line_MHz": 1.7}, "In1": {"Vzz_1e21_V_per_m2": -8.83, "asymmetry": 0.08, "Vzz_axis": "along a", "isotope": "115In", "quadrupole_coupling_size_MHz": 165, "highest_NQR_line_MHz": 27.5}, "In2": {"Vzz_1e21_V_per_m2": -8.7, "asymmetry": 0.15, "Vzz_axis": "at 51° to its shortest bond (to Zn)", "isotope": "115In", "quadrupole_coupling_size_MHz": 162, "highest_NQR_line_MHz": 27.0}, "In3": {"Vzz_1e21_V_per_m2": -6.11, "asymmetry": 0.4, "Vzz_axis": "at 16° to its shortest bond (to Zn)", "isotope": "115In", "quadrupole_coupling_size_MHz": 114, "highest_NQR_line_MHz": 18.8}}}, "structure": {"cell": {"a": 11.846, "b": 12.974, "c": 6.463}, "sites": [["Sr", "8j", 0.2502, 0.128, 0], ["Zn", "4a", 0, 0, 0.25], ["Zn", "8j", 0.1375, 0.3774, 0], ["In", "4b", 0.5, 0, 0.25], ["In", "8g", 0, 0.2546, 0.25], ["In", "8j", 0.1403, 0.8851, 0]], "relaxed_in": "r²SCAN", "starting_structure": "a calculated one from the Alexandria database"}, "ground_state": {"method": "r²SCAN", "program": "dft", "energy_above_hull_meV_per_atom": 23, "magnetic_order": "none"}, "notes_on_the_results": {"notes": ["At In3, a coarser mesh of k-points changes the gradient by 6%.", "By Löwdin's projections, In1's p orbital along the axis of Vzz holds 1.02 electrons, and the two across it 0.77 each on average; In2's p orbital along the axis of Vzz holds 0.91 electrons, and the two across it 0.71 each on average; In3's p orbital along the axis of Vzz holds 1.00 electrons, and the two across it 0.84 each on average. These counts move charge from anions to cations, so they compare only between sites with like neighbours, and to about 0.03 electron. In our tests such counts followed large changes of a gradient, but not always those of about 10%.", "At Sr, Zn1 and Zn2, a coarser mesh of k-points may change the gradient by up to a quarter, or by 0.04 × 10²¹ V/m² where it is small."]}, "run_times": {"this_property": ["r²SCAN single point with electric field gradients, 2 runs (20 atoms): 18 s (180 k-points) and 19 s (432 k-points) on 16 vCPUs (AMD EPYC).", "r²SCAN single point (20 atoms, 180 k-points): 35 s on 16 vCPUs (AMD EPYC).", "Together these used 19 vCPU-minutes."]}}